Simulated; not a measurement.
{"formula": "Sr4Mn3O10", "space_group": "I4/mmm", "property": "magnetic ordering temperature, exchange couplings and magnons", "method": {"name": "r²SCAN linear response, with a classical Monte Carlo", "program": "The DFT code and UppASD 6.0.2"}, "notes": ["The spins are turned slightly, with all the electrons free to relax, and the energy is mapped on E = −Σ J e·e over pairs of unit vectors, so a positive J favours parallel spins.", "The response leaves out the U with which the crystal was relaxed.", "The Curie–Weiss temperature is much rougher than an ordering temperature, and can have the wrong sign where couplings compete.", "A coupling's neighbours are the number of such pairs that an atom of its first site has, on average.", "With the same couplings, quantum spins S would have mean-field and Curie–Weiss temperatures (S + 1)/S times as large as these classical ones.", "An element's sites are numbered as they come in the structure.", "The remaining notes are on the crystal's structure and ground state.", "In our tests on oxides, the gap in r²SCAN with a U missed measured ones by 0.5 eV on average, and was about as often too wide as too narrow.", "r²SCAN+U can choose the wrong magnetic order, or give one to a crystal that really has none."], "caution": "Some of these results are doubtful; see the notes after them.", "values": {"neel_temperature_K": 116, "mean_field_temperature_K": 240, "curie_weiss_temperature_K": -349, "model_keeps_the_order": true, "magnon_bandwidth_meV": 42, "fastest_magnon_speed_km_per_s": 14, "mean_spins_with_what_they_induce_μB": {"Mn1": 2.92, "Mn2": 2.94}, "chief_couplings": [{"pair": "Mn1–Mn1", "distance_Å": 3.8, "neighbours": 4, "spins": "opposed", "J_meV": -15.4}, {"pair": "Mn1–Mn1", "distance_Å": 5.37, "neighbours": 4, "spins": "parallel", "J_meV": -1.3}, {"pair": "Mn2–Mn2", "distance_Å": 3.8, "neighbours": 4, "spins": "opposed", "J_meV": -15.0}, {"pair": "Mn2–Mn2", "distance_Å": 5.37, "neighbours": 4, "spins": "parallel", "J_meV": -1.2}, {"pair": "Mn2–Mn2", "distance_Å": 6.71, "neighbours": 4, "spins": "half opposed", "J_meV": 0.07}, {"pair": "Mn1–Mn2", "distance_Å": 3.84, "neighbours": 2, "spins": "opposed", "J_meV": -11.9}, {"pair": "Mn1–Mn2", "distance_Å": 5.4, "neighbours": 8, "spins": "parallel", "J_meV": -1.3}]}, "structure": {"cell": {"a": 3.797, "c": 27.673}, "sites": [["Sr", "4e", 0, 0, 0.2984], ["Sr", "4e", 0, 0, 0.4321], ["Mn", "2a", 0, 0, 0], ["Mn", "4e", 0, 0, 0.1389], ["O", "4c", 0, 0.5, 0], ["O", "4e", 0, 0, 0.0688], ["O", "4e", 0, 0, 0.2076], ["O", "8g", 0, 0.5, 0.1383]], "relaxed_in": "r²SCAN+U (U = 1.7 eV on Mn)", "starting_structure": "a calculated one from the Alexandria database"}, "ground_state": {"method": "r²SCAN+U", "program": "dft", "energy_above_hull_meV_per_atom": 20, "magnetic_order": "antiferromagnetic"}, "notes_on_the_results": {"notes": ["In this calculation it is an insulator.", "All of one atom's couplings add up to: Mn1 +66.3, Mn2 +58.9 meV. In such a sum each counts as positive where it favours this order. The model fades them out between 7 and 14 Å, and each sum is of the faded ones, though the chief couplings are given whole. In the model, parallel spins lie 76 meV per spin above this order, with the structure held.", "In the model this order is stable against every small turn, so no spiral, canting or other order lies lower.", "In one direction its order has next to no stiffness, since its layers or chains are hardly coupled or since couplings cancel, and a lone layer or chain of such spins never quite orders. So the Monte Carlo's figure is only an estimate: the temperature at which the order spreads across the finite sample that was simulated, or across one of its layers. Whether and where the real crystal orders would depend on its anisotropy and on quantum fluctuations, which are left out.", "The magnons are from linear spin-wave theory without anisotropy. The long waves' speed in the slowest direction couldn't be settled.", "The response is on a k-mesh of 72 points, with a smearing of 0.05 eV.", "For Cr, Mn, Fe and Ni, r²SCAN's couplings are usually too strong (judging by Alaei et al., arXiv:2504.15764). Classical spins order too low, which partly hides that in the temperature.", "The remaining notes are on the crystal's structure and ground state.", "Another structure of this formula, a measured one (COD 1519040) in space group Cmce, lies 15 meV per atom below the crystal."]}, "run_times": {"this_property": ["r²SCAN single point (34 atoms, 48 k-points, spin-polarised, light settings): 29 s on 16 vCPUs (Intel Xeon).", "r²SCAN single point with exchange couplings (34 atoms, 72 k-points, spin-polarised): 4.7 min on 16 vCPUs (Intel Xeon).", "UppASD, classical Heisenberg Monte Carlo temperature scan with the model's ground state and spin waves (6 spins and 498 couplings per cell, supercells of some thousands of spins): 4.2 min on 2 vCPUs (AMD EPYC).", "Together these used 91 vCPU-minutes."]}}